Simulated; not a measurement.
{"material": "amorphous Sn₇₆Zn₂₄ oxide", "nominal_atomic_percent": {"O": 63.77, "Sn": 27.54, "Zn": 8.7}, "how_its_cells_were_made": "The learned potential PET-MAD-S 1.6 cooled 6 melts of about 101 atoms (starting temperature 3200 to 3700 K) at 71 to 82 K/ps, with its pressure corrected to DFT's, to 45% of their starting temperature, and then to 300 K in a few ps. VASP, in r²SCAN+rVV10 without spin, then relaxed each glass's atoms and volume at 0 K. Springs kept the hot anions from pairing. So fast a quench leaves more disorder than a real glass has, and the composition may really crystallise or unmix.", "cell": "Number 6 of 6. One cell's values scatter about the glass's.", "atoms_in_the_cell": {"O": 65, "Sn": 28, "Zn": 9}, "structure": {"method": "A learned potential's quench, last relaxed in r²SCAN+rVV10 by our DFT code.", "cubic_cell_side_angstrom": 10.805, "positions_angstrom": {"O": [[7.78, 1.97, 10.07], [10.21, 2.04, 2.92], [6.38, 0.31, 8.27], [7.39, 1.49, 4.75], [0.67, 0.7, 8.6], [4.81, 5.86, 8.0], [3.58, 3.99, 0.31], [1.14, 4.9, 9.51], [7.39, 10.71, 1.63], [1.0, 3.74, 1.8], [9.22, 10.29, 3.8], [5.1, 1.11, 0.28], [6.5, 5.55, 2.75], [3.05, 3.41, 8.1], [8.83, 10.46, 9.85], [7.2, 8.14, 8.14], [6.36, 9.1, 10.53], [1.01, 8.15, 2.09], [7.2, 9.9, 5.94], [0.11, 10.7, 1.54], [9.47, 3.42, 8.72], [2.26, 1.43, 10.71], [5.49, 3.22, 8.78], [7.37, 5.63, 8.52], [8.6, 4.78, 10.72], [9.88, 7.31, 9.33], [1.98, 9.6, 7.53], [4.45, 8.33, 8.37], [2.29, 7.75, 5.44], [2.76, 6.88, 0.09], [4.99, 9.11, 2.31], [0.68, 3.13, 6.87], [0.61, 10.05, 5.16], [3.55, 0.84, 8.58], [1.89, 6.75, 7.91], [3.14, 5.2, 6.14], [6.2, 4.52, 5.43], [4.89, 1.11, 3.48], [9.29, 5.14, 2.72], [7.06, 8.17, 3.64], [7.52, 2.97, 7.16], [4.49, 3.75, 3.18], [2.69, 9.65, 3.31], [9.84, 8.46, 6.66], [3.58, 6.32, 2.59], [9.31, 3.64, 4.85], [4.69, 2.53, 5.71], [9.38, 0.96, 7.2], [5.72, 6.77, 0.48], [2.44, 1.05, 5.59], [2.49, 1.37, 2.52], [6.22, 4.05, 0.47], [0.23, 6.08, 0.65], [10.09, 7.97, 3.98], [0.69, 5.86, 3.86], [4.97, 7.24, 5.27], [10.27, 5.58, 6.93], [8.83, 7.98, 1.31], [4.51, 9.78, 5.85], [3.2, 9.76, 0.5], [1.87, 3.64, 4.4], [7.38, 2.76, 2.59], [10.32, 2.32, 0.07], [0.88, 9.02, 10.06], [8.08, 6.87, 5.7]], "Sn": [[8.58, 8.8, 5.04], [7.38, 3.79, 9.33], [2.22, 10.41, 9.48], [4.78, 4.06, 7.04], [1.05, 7.04, 9.77], [7.45, 0.97, 6.72], [5.9, 7.15, 9.29], [3.01, 8.11, 1.7], [0.87, 1.75, 1.36], [6.86, 0.22, 10.29], [6.9, 8.58, 1.58], [6.04, 2.86, 4.16], [3.9, 2.4, 9.86], [4.81, 5.07, 1.5], [10.31, 6.83, 2.32], [8.44, 1.06, 2.96], [3.21, 2.22, 4.21], [6.55, 6.29, 4.62], [3.63, 7.18, 6.89], [2.56, 9.84, 5.57], [7.8, 4.45, 1.63], [9.68, 1.38, 9.26], [1.57, 4.76, 7.56], [9.51, 3.57, 6.75], [8.79, 6.95, 7.71], [0.45, 9.75, 3.22], [0.02, 3.92, 3.6], [4.07, 0.22, 1.84]], "Zn": [[2.66, 5.52, 4.18], [5.73, 9.49, 7.4], [0.38, 7.14, 5.54], [2.06, 1.71, 7.37], [10.4, 4.26, 10.46], [5.29, 9.07, 4.3], [0.02, 10.14, 7.15], [9.71, 8.93, 10.54], [1.97, 5.0, 0.68]]}}, "density": {"method": "The volume that VASP's r²SCAN+rVV10 gave after the learned potential's quench.", "known_error": "It was 4% from the measured density (root mean square) in 45 oxide glasses and dense films.", "g_per_cm3": 6.52}, "thermal_conductivity": {"method": "Calculated by the harmonic theory of Allen and Feldman, in r²SCAN+rVV10 without spin, by our plane-wave PAW DFT code. That relaxed the cell's atoms again at its volume, to 0.003 eV/Å, and found its force constants by perturbation theory, at 500 eV and Γ. They were interpolated to 4×4×4 wavevectors, with the long-ranged forces of the Born charges. A mode's diffusivity sums its couplings to the others by the heat flux, and we gave that sum's delta function a Gaussian's standard deviation of 1 meV, which is four spacings of the lower half of the modes. The modes have Bose–Einstein statistics, and the structure is frozen at every temperature. Anharmonicity, the long free paths of sound waves, any electrons' heat and a film's interfaces are left out.", "known_error": "It usually reads low, and it failed its check on films. For about 55 bulk oxide glasses at room temperature, it gave a median 0.8 of the measured value, and 0.65 to 1.1 for eight in ten. About a quarter of those were measured as diffusivities, which we multiplied by our own heat capacities. For 19 oxide and nitride films the median was 0.8 too, but that range was 0.5 to 1.6, and it predicted the changes between one laboratory's films no better than assuming none. In–Zn and In–Ga–Zn oxides read 0.45 to 0.75, and no oxide of Hf or Zr could be checked. Other temperatures are nearly unchecked, and the cold values can be much lower still, as Si₃N₄'s was at 100 K.", "at_300_k_w_per_m_k": 0.858, "along_x_y_and_z_at_300_k_w_per_m_k": [0.826, 0.909, 0.838], "by_temperature_w_per_m_k": {"100 K": 0.465, "150 K": 0.623, "200 K": 0.731, "250 K": 0.806, "300 K": 0.858, "400 K": 0.921, "500 K": 0.955, "600 K": 0.976}}, "dielectric_response": {"method": "Perturbation theory in r²SCAN+rVV10 by our DFT code, on a shifted 2×2×2 mesh, with the ions' part from the harmonic modes at Γ. One soft mode can dominate that part in a cell.", "known_error": "These weren't themselves checked against measurements. In 356 oxide cells both constants were a median 2% above those of a method in VASP, whose static constant erred by about 25% against measured oxides. That one was 1.6 to 1.8 times too high for five of nine films with much La or Zr, and only 0.4 to 0.6 of the four highest measured constants, those of Nb₂O₅, SrTa₂O₆, LaLuO₃ and a bismuth borate.", "electronic_dielectric_constant": 4.37, "static_dielectric_constant": 15.9, "mean_born_charges_e": {"O": -2.09, "Sn": 4.12, "Zn": 2.28}}, "run_times": ["r²SCAN+rVV10 relaxation, perturbation theory with a field and Allen–Feldman sums in our DFT code (102 atoms): 517 s on 16 vCPUs (AMD EPYC)."]}